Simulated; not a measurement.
{"formula": "CaAuGa", "space_group": "Imm2", "property": "relaxed structure and formation energy", "method": {"name": "r²SCAN", "program": "our DFT code", "known_error": "On alloys and other crystals with few anions or none in our tests, it missed measured formation enthalpies by 0.05 eV per atom and volumes by 1.5% on average. Its competing phases and elements may have used any of our builds. Put on one zero, their energies agreed within 0.13 meV per atom in nine of ten, but about one magnetic run in fifty ended in another state."}, "notes": ["A learned potential took the relaxation's first steps, and DFT finished it. No distortion of lower symmetry was looked for, except any that an order of spins or orbitals brings, so the crystal may be unstable against one.", "The values with spin–orbit coupling rest on a further run, with no atom moved. All the others leave it out. In our tests on six compounds, our DFT code and VASP differed by 0.01 eV per atom on average in the coupling's effect on the formation energy.", "The hull is built from a list of measured and predicted phases of these elements, in the same method. Most of those were relaxed by a learned potential and then loosely by DFT, which in a few left the potential's cell as it was.", "In our tests the cohesive energies of 22 transition metals missed by 0.4 eV per atom on average, and a compound carries its elements' errors in proportion.", "The states at the Fermi level are averaged over about 0.1 eV.", "A label such as Ca1 counts that element's sites, in the structure's order.", "The formation energy is relative to fcc Ca, fcc Au and α-Ga."], "values": {"formation_energy_eV_per_atom": -0.777, "energy_above_hull_meV_per_atom": 0, "cohesive_energy_eV_per_atom": 3.56, "band_gap_eV": 0.0, "states_at_fermi_level_per_eV_per_atom": 0.46, "unenhanced_sommerfeld_coefficient_mJ_per_K2_per_mol_of_atoms": 1.09, "density_g_per_cm3": 7.95, "volume_Å3_per_atom": 21.35, "magnetic_order": "none", "formation_energy_with_spin_orbit_eV_per_atom": -0.792, "band_gap_with_spin_orbit_eV": 0.0, "states_at_fermi_level_with_spin_orbit_per_eV_per_atom": 0.47, "dimensions_of_bonding": 3, "is_polar": true, "nearest_neighbours_Å": {"Au–Ga": 2.62, "Ca–Au": 3.08, "Ca–Ga": 3.1}, "neighbours": {"Ca1": "6 Ga (4 at 3.10 and 2 at 3.21 Å), 6 Au (4 at 3.23 and 2 at 3.34 Å) and 4 Ca (2 at 3.76 and 2 at 3.86 Å)", "Ca2": "6 Au (2 at 3.08 and 4 at 3.18 Å), 6 Ga (2 at 3.21 and 4 at 3.38 Å) and 4 Ca (2 at 3.76 and 2 at 3.86 Å)", "Au": "3 Ga (2 at 2.62 and 1 at 2.64 Å), 6 Ca at 3.08 to 3.34 Å and 1 Au at 3.13 Å", "Ga": "3 Au (2 at 2.62 and 1 at 2.64 Å), 1 Ga at 2.71 Å and 6 Ca (2 at 3.10, 2 at 3.21 and 2 at 3.38 Å)"}, "lowest_mixture_of_other_formulas": [{"formula": "Ca5Au6Ga4", "space_group": "Cm", "share_of_atoms": 0.714, "formation_energy_eV_per_atom": -0.773, "structure_is_by_analogy": true}, {"formula": "Ca2AuGa3", "space_group": "Cm", "share_of_atoms": 0.286, "formation_energy_eV_per_atom": -0.683, "structure_is_by_analogy": true}], "energy_above_that_mixture_meV_per_atom": -29}, "measured": ["Measured on CaGaAu (Pnma): volume 21.31 Å³/atom (diffraction)."], "structure": {"cell": {"a": 4.523, "b": 7.376, "c": 7.679}, "sites": [["Ca", "2a", 0, 0, 0], ["Ca", "2b", 0, 0.5, 0.0925], ["Au", "4d", 0, 0.2123, 0.3841], ["Ga", "4d", 0, 0.3162, 0.7132]], "relaxed_in": "r²SCAN", "before_relaxation": {"source": "a guess, made by putting other elements into another crystal's structure, and relaxing or resizing it with learned potentials", "space_group": "Imm2", "cell": {"a": 4.52, "b": 7.381, "c": 7.699}, "sites": [["Ca", "2a", 0, 0, 0], ["Ca", "2b", 0, 0.5, 0.091], ["Au", "4d", 0, 0.2154, 0.3844], ["Ga", "4d", 0, 0.319, 0.7131]]}}, "notes_on_the_results": {"notes": ["Another structure of this formula, a measured one (COD 1510615) in space group Pnma, lies 8 meV per atom above the crystal.", "The relaxed crystal is itself among the listed phases, one built by analogy with a form of AcAuGa.", "No lower state came from starting with parallel or opposed spins."]}, "run_times": {"relaxation_and_ground_state": ["The learned potential PET-MAD, first guess at the structure, which DFT may not use (6 atoms): 11 s on 4 vCPUs (AMD EPYC).", "Our DFT code, r²SCAN single point, 9 runs: from 11 s (6 atoms, 256 k-points, light settings) to 38 s (12 atoms, 128 k-points, spin-polarised, light settings) on 4 vCPUs (AMD EPYC), summing to 3.3 min.", "Our DFT code, r²SCAN single point, 2 runs (12 atoms, 128 k-points, spin-polarised, light settings): 18 to 19 s each on 16 vCPUs (AMD EPYC).", "Our DFT code, r²SCAN relaxation (6 atoms, 320 k-points, 5 steps): 24 s on 4 vCPUs (AMD EPYC).", "Our DFT code, r²SCAN single point with band energies (6 atoms, 360 k-points, bands at 317 k-points): 22 s on 16 vCPUs (Intel Xeon).", "Our DFT code, r²SCAN single point with density of states (6 atoms, 192 k-points, 1,536-point k-mesh for the density of states): 28 s on 4 vCPUs (AMD EPYC).", "Our DFT code, r²SCAN+SOC single point with density of states (6 atoms, 192 k-points, 1,536-point k-mesh for the density of states): 31 s on 16 vCPUs (AMD EPYC).", "Together these used 41 vCPU-minutes."]}}